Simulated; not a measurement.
{"formula": "LiSbSeS", "space_group": "Cc", "property": "effective masses", "method": {"name": "r²SCAN without spin–orbit coupling or phonons, as the bare bands' conductivity masses, averaged over each edge's carriers at 300 K", "program": "The DFT code and BoltzTraP2 26.3.1"}, "notes": ["A carrier's mass is the harmonic mean over directions.", "The distance to the next band is the least at one k-point, among the states within 0.1 eV of the edge.", "Spin–orbit coupling on its heavy atoms can change the masses markedly.", "Coordinates of k are in the reciprocal axes of the conventional cell.", "The remaining notes are on the crystal's structure and ground state.", "The ground state's two gaps alone don't show whether spin–orbit coupling has inverted the bands.", "With spin–orbit coupling a gap in r²SCAN is usually too narrow, unless the bands are inverted, so it needn't be nearer the real one than the gap without."], "caution": "Some of these results are doubtful; see the notes after them.", "structure": {"cell": {"a": 12.612, "b": 5.676, "c": 5.738, "beta": 114.49}, "sites": [["Li", "4a", 0, 0.2402, 0], ["Sb", "4a", 0.2214, 0.2491, 0.7303], ["Se", "4a", 0.2584, 0.2502, 0.2993], ["S", "4a", 0.0151, 0.2473, 0.555]], "relaxed_in": "r²SCAN", "starting_structure": "a calculated one, made by putting other elements into a structure from the Materials Project or the Crystallography Open Database and relaxing it with the learned potential PET-OMat"}, "values": {"electron_mass_mₑ": 0.097, "electron_masses_by_direction_mₑ": {"along b": 0.048, "along c": 0.11, "normal to the bc plane": 0.97}, "electron_density_of_states_mass_mₑ": 0.56, "effective_density_of_conduction_states_at_300_K_per_cm3": 1e+19, "conduction_bottom_at": "near k = (0.43, 0.48, −0.45)", "distance_to_the_next_conduction_band_eV": 0.23, "hole_mass_mₑ": 0.15, "hole_masses_by_direction_mₑ": {"along b": 0.072, "along c": 0.17, "normal to the bc plane": 1.5}, "hole_density_of_states_mass_mₑ": 0.71, "effective_density_of_valence_states_at_300_K_per_cm3": 1.5e+19, "valence_top_at": "near k = (0.68, 0.5, −0.5)", "distance_to_the_next_valence_band_eV": 0.05}, "ground_state": {"method": "r²SCAN", "program": "dft", "energy_above_hull_meV_per_atom": 33, "magnetic_order": "none"}, "notes_on_the_results": {"notes": ["HSE06 puts the valence top near k = (0.5, 0.5, −0.5), so the holes' masses may differ from these.", "Spin–orbit coupling may invert these bands, which would make these masses false.", "The interpolation failed our checks on a uniform k-mesh of 288 points, so these masses are from one of 768, with any finer points near the band edges.", "The remaining notes are on the crystal's structure and ground state.", "In r²SCAN, a gap as narrow as this crystal's is often half the real one, or less."], "on_the_method": {"known_error": "Spin–orbit coupling takes much of this crystal's gap, so these masses can be far off, which our tests don't cover."}}, "run_times": {"this_property": ["r²SCAN single point with band energies, 3 runs (8 atoms, 128 k-points): from 15 s (bands at 2 k-points) to 29 s (bands at 86 k-points) on 4 vCPUs (Intel Xeon), summing to 61 s.", "r²SCAN single point with band energies, 9 runs (8 atoms, 128 k-points): from 12 s (bands at 262 k-points) to 28 s (bands at 742 k-points) on 16 vCPUs, summing to 2.6 min.", "BoltzTraP2, band interpolation and Boltzmann transport (8 atoms, 4 bands, 579 irreducible k-points): 4 s on 4 vCPUs (AMD EPYC).", "BoltzTraP2, band interpolation and Boltzmann transport (8 atoms, 4 bands, 1,674 irreducible k-points): 23 s on 32 vCPUs (AMD EPYC).", "Together these used 58 vCPU-minutes."]}}